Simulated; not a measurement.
{"formula": "SrCa2Zn", "space_group": "Cmcm", "property": "plasma frequency and Fermi velocity", "method": {"name": "r²SCAN", "program": "The DFT code and BoltzTraP2 26.3.1", "known_error": "In our tests on 28 metals, its plasma frequencies missed the measured ones by 13% in the median and were mostly too high, most of all in the magnets Fe and FeSn, at 1.7 and 2.6 times the measured."}, "notes": ["BoltzTraP2 interpolated the bands from 2100 irreducible k-points. The sums over the Fermi surface are at 300 K, without spin–orbit coupling. The plasma frequency is Drude's, unscreened. All electrons are taken to have one mean free path λ, which isn't calculated. Correlations that make electrons heavier are left out.", "These are the figures of the magnetic order that is given, and can change much with that order.", "The remaining notes are on the crystal's structure and ground state.", "r²SCAN can give a metal moments that are too large, or that the real one lacks, and can choose the wrong order."], "caution": "The crystal's structure or ground state is in some doubt; see the notes after the results.", "structure": {"cell": {"a": 4.294, "b": 13.421, "c": 10.381}, "sites": [["Sr", "4c", 0, 0.0687, 0.25], ["Ca", "8f", 0, 0.3511, 0.064], ["Zn", "4c", 0, 0.7559, 0.25]], "relaxed_in": "r²SCAN", "starting_structure": "a calculated one from the Alexandria database"}, "values": {"plasma_frequency_eV": 2.84, "rms_fermi_velocity_1e5_m_per_s": 3.37, "resistivity_times_mean_free_path_1e-16_ohm_m2": 22.9, "lowest_plasma_frequency_eV": 2.31, "highest_plasma_frequency_eV": 3.2, "resistivity_times_mean_free_path_along_best_axis_1e-16_ohm_m2": 19.2, "resistivity_times_mean_free_path_along_worst_axis_1e-16_ohm_m2": 30.1, "spin_polarisation_of_current_percent": -19}, "ground_state": {"method": "r²SCAN", "program": "dft", "energy_above_hull_meV_per_atom": 23, "magnetic_order": "ferromagnetic"}, "notes_on_the_results": {"notes": ["The plasma frequency is 3.20 eV along a, 2.94 along c and 2.31 along b, with a root mean square of 2.84.", "The resistivity times λ is 19.2 × 10⁻¹⁶ Ω m² along a, 21.7 along c and 30.1 along b, with a harmonic mean of 22.9.", "The mean plasma frequency is 1.80 eV for the majority spin and 2.19 eV for the minority spin, which add in squares. In these sums the two spins have 0.47 and 0.54 states per eV and atom, with root-mean-square velocities of 3.13 and 3.57 × 10⁵ m/s. With one relaxation time, the current's spin polarisation is 19%, in favour of the minority spin.", "The remaining notes are on the crystal's structure and ground state.", "The crystal's relaxation moved far from the starting structure."]}, "run_times": {"this_property": ["r²SCAN single point with band energies, 10 runs (8 atoms, 288 k-points, spin-polarised): from 26 s (bands at 66 k-points) to 2.0 min (bands at 1,050 k-points) on 16 vCPUs, summing to 9.5 min.", "BoltzTraP2, band interpolation and Boltzmann transport, 5 runs (8 atoms): from 4 s (16 bands, 66 irreducible k-points) to 32 s (17 bands, 2,100 irreducible k-points) on 4 vCPUs (AMD EPYC), summing to 54 s.", "Together these used 2.6 vCPU-hours."]}}